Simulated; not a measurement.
{"material": "amorphous B₆₁H₃₁N₈ at 1.175 g/cm³", "nominal_atomic_percent": {"B": 61.0, "H": 31.0, "N": 8.0}, "how_its_cells_were_made": "Learned potentials (NEPs) cooled 6 melts of about 127 atoms (starting temperature 1700 to 2200 K) at 3.8 to 18 K/ps, at the stated density. Of several coolings of each, the amorphous one of lowest energy was annealed by the learned potential PET-MAD. The amorphous ones were 6 from NEP89. VASP, in r²SCAN+rVV10 without spin, then relaxed each glass's atoms at 0 K. Springs hindered gas molecules from forming while it was hot. The density is an input. So fast a quench leaves far more dangling bonds than a real film has, and the composition may really crystallise or unmix.", "cell": "Number 2 of 4. One cell's values scatter about the glass's.", "atoms_in_the_cell": {"B": 78, "H": 40, "N": 10}, "structure": {"method": "A learned potential's quench, last relaxed in r²SCAN+rVV10 by our DFT code.", "cubic_cell_side_angstrom": 11.309, "positions_angstrom": {"B": [[10.52, 4.01, 2.65], [6.67, 10.47, 4.63], [5.06, 6.34, 2.72], [8.16, 10.95, 5.64], [10.18, 5.17, 5.45], [10.11, 3.16, 9.15], [6.04, 10.13, 2.03], [6.84, 9.06, 3.51], [7.84, 4.55, 3.69], [1.27, 6.32, 2.69], [7.8, 2.13, 8.33], [9.98, 6.48, 4.04], [0.45, 4.55, 5.83], [2.36, 9.94, 8.28], [6.36, 4.7, 8.61], [9.27, 4.48, 8.41], [1.23, 9.33, 4.64], [9.98, 9.23, 4.09], [2.56, 9.99, 5.5], [6.54, 4.79, 4.89], [7.35, 7.57, 4.06], [7.87, 6.67, 6.88], [1.99, 5.28, 5.41], [7.23, 4.91, 10.42], [6.39, 6.3, 7.75], [2.59, 9.93, 10.85], [8.96, 5.24, 6.71], [7.36, 9.56, 6.17], [6.38, 8.6, 5.08], [6.78, 3.26, 4.07], [4.9, 5.08, 1.37], [5.75, 3.41, 1.23], [6.63, 6.27, 9.53], [6.42, 6.22, 1.65], [5.79, 2.66, 2.81], [0.84, 4.47, 3.04], [7.88, 3.88, 7.57], [0.47, 6.31, 5.56], [4.18, 10.0, 1.42], [9.62, 5.53, 2.38], [3.98, 4.99, 3.13], [5.0, 3.77, 4.1], [7.31, 3.48, 2.2], [9.3, 10.48, 3.0], [10.84, 6.8, 2.46], [8.54, 2.32, 9.95], [1.81, 6.67, 4.39], [5.78, 10.24, 10.76], [5.72, 1.33, 6.91], [9.27, 2.73, 7.48], [7.73, 7.23, 8.56], [9.04, 7.84, 4.44], [4.36, 3.54, 2.3], [11.28, 5.27, 1.75], [9.65, 10.81, 4.67], [8.26, 0.21, 4.0], [9.41, 1.63, 8.74], [9.12, 9.28, 5.74], [4.93, 10.59, 4.21], [7.83, 7.91, 5.73], [7.88, 5.32, 2.1], [1.48, 3.85, 4.53], [7.62, 3.67, 9.27], [5.14, 5.62, 4.29], [10.91, 3.75, 4.46], [3.96, 10.82, 6.59], [8.95, 6.12, 8.16], [6.77, 4.74, 0.78], [8.57, 8.76, 2.91], [6.76, 6.13, 3.47], [7.56, 10.36, 2.9], [5.82, 0.23, 8.49], [2.34, 5.14, 3.66], [0.28, 7.26, 3.95], [7.1, 5.08, 6.53], [8.41, 6.2, 9.87], [9.5, 4.74, 3.95], [8.9, 4.28, 10.18]], "H": [[10.59, 0.17, 4.99], [5.37, 6.84, 7.44], [2.61, 7.56, 4.55], [11.23, 3.2, 9.55], [5.61, 2.02, 5.96], [1.96, 6.82, 1.86], [8.15, 2.72, 1.85], [5.69, 1.48, 2.88], [9.75, 2.62, 6.41], [9.54, 4.24, 11.19], [9.99, 0.59, 8.73], [9.88, 9.14, 6.65], [0.32, 5.16, 0.62], [8.2, 1.34, 3.69], [7.86, 8.39, 8.72], [9.02, 6.8, 10.7], [5.59, 2.68, 0.3], [5.25, 8.35, 5.35], [8.27, 1.92, 11.03], [4.56, 7.42, 2.63], [0.36, 7.06, 6.48], [7.07, 11.08, 1.97], [4.2, 5.39, 0.47], [4.69, 6.24, 5.2], [8.23, 0.47, 6.47], [4.35, 3.22, 4.92], [0.47, 4.02, 6.9], [8.68, 8.23, 1.86], [5.8, 6.87, 10.15], [1.93, 2.76, 4.62], [7.18, 2.41, 4.77], [10.68, 2.6, 4.64], [5.31, 4.14, 8.54], [10.71, 7.77, 1.8], [10.27, 2.96, 2.18], [6.54, 7.25, 1.07], [6.92, 9.69, 7.26], [9.91, 10.89, 2.07], [2.86, 5.26, 6.22], [3.4, 2.89, 2.04]], "N": [[2.69, 10.08, 6.97], [5.54, 9.81, 0.73], [4.87, 0.22, 7.33], [2.22, 9.87, 9.57], [5.88, 10.72, 9.59], [0.14, 8.81, 4.11], [3.81, 10.61, 5.14], [6.61, 1.36, 8.01], [2.96, 10.01, 0.8], [4.81, 10.26, 2.78]]}}, "density": {"method": "It's an input.", "g_per_cm3": 1.18}, "pressure": {"method": "The static pressure at that density, in r²SCAN+rVV10 by our DFT code.", "known_error": "It was within 1.5 GPa of VASP's in 19 films. It depends on the quench, and isn't a prediction of a deposited film's stress.", "gpa": -0.9}, "thermal_conductivity": {"method": "Calculated by the harmonic theory of Allen and Feldman, in r²SCAN+rVV10 without spin, by our plane-wave PAW DFT code. That relaxed the cell's atoms again at its volume, to 0.003 eV/Å, and found its force constants by perturbation theory, at 500 eV and the k-point (¼, ¼, ¼). They were interpolated to 4×4×4 wavevectors, with the long-ranged forces of the Born charges. A mode's diffusivity sums its couplings to the others by the heat flux, and we gave that sum's delta function a Gaussian's standard deviation of 2 meV, which is four spacings of the lower half of the modes. The modes have Bose–Einstein statistics, and the structure is frozen at every temperature. Anharmonicity, the long free paths of sound waves, any electrons' heat and a film's interfaces are left out.", "known_error": "It failed its check, and can read far too low. For 17 films of silicon nitride, silicon and carbon at room temperature, it gave a median 0.7 of the measured value, and 0.4 to 1.0 for eight in ten. It told them apart no better than one constant does. Hydrogenated silicon came out at a third of the measured value, and a bulk diamond-like carbon at under a tenth. Three carbon films read 0.8 to 1.5 at room temperature, and 0.4 to 0.9 at 100 K.", "cautions": ["Some of these results are doubtful; see the notes after them."], "at_300_k_w_per_m_k": 0.409, "along_x_y_and_z_at_300_k_w_per_m_k": [0.475, 0.235, 0.516], "by_temperature_w_per_m_k": {"100 K": 0.187, "150 K": 0.256, "200 K": 0.316, "250 K": 0.367, "300 K": 0.409, "400 K": 0.47, "500 K": 0.51, "600 K": 0.536}, "notes_on_the_results": {"cautions": ["In this cell, halving or doubling the Gaussian changes the value at 100 K by 11%."]}}, "dielectric_response": {"method": "Perturbation theory in r²SCAN+rVV10 by our DFT code, on a shifted 2×2×2 mesh, with the ions' part from the harmonic modes at Γ. One soft mode can dominate that part in a cell.", "known_error": "These weren't checked against measurements, and defect levels in a quenched cell's gap can inflate them. In 16 cells the electronic constant was a median 7% above that of a method in VASP, and the static one 11%.", "electronic_dielectric_constant": 3.75, "static_dielectric_constant": 4.32, "mean_born_charges_e": {"B": 0.37, "H": -0.17, "N": -2.21}}, "notes_on_the_results": {"remarks": ["At this density 1 of the 6 melts ended with a large hole, or with no network that runs through the cell in all three directions, and is left out.", "One melt gave no relaxation. The relaxation stalled.", "The cells that count have small voids, as 3% of their volume lies over 2.5 Å from any atom."]}, "run_times": ["r²SCAN+rVV10 relaxation, perturbation theory with a field and Allen–Feldman sums in our DFT code (128 atoms): 767 s on 16 vCPUs (AMD EPYC)."]}